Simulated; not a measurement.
{"fragment": "Si2", "formula": "Si2", "face": "NiAl(110)", "about": "Part of a survey of atoms and small clusters of C, B, Si and P, some with N or O, which a precursor or co-reactant might leave in the thermal atomic layer deposition of NiAl on itself. The slab was cut from the crystal at rev-vdW-DF2's lattice (a = 2.881 Å), and is 6.2 Å thick, with its lowest 50% of atoms held and Al and Ni outermost. In rev-vdW-DF2 it had the lowest surface energy of 8 endings of 5 low-index faces that aren't polar, each in its smallest cell, at chemical potentials midway between those of the film's equilibria with its two neighbouring solids. In rev-vdW-DF2's tests of this slab with Cl, CO and an adatom, a finer k-mesh than the energies' moved an energy of adsorption by up to 0.02 eV (1.2%), a wider cell (where the site was the same) by 0.01 eV (1.1%), and more held layers by 0.04 eV (2.9%), where the percentages are of those energies' mean size.", "method": "Plane-wave PAW DFT. rev-vdW-DF2 made the structures and vibrations, from starts that learned potentials proposed, and r²SCAN+rVV10, optB88-vdW and RPBE are single points on those structures. optB88-vdW is close kin to rev-vdW-DF2, so their agreement shows little, and RPBE has no dispersion, so it binds large fragments too weakly. A star marks what is adsorbed. Each fragment is alone in its cell on a clean face, where a film that grows is crowded and rough. Energies are electronic, with no zero-point energy unless they say so. The slab is Al32Ni32, with its lowest 32 atoms held, in a cell of 0.94 nm² by 22.5 Å, with a dipole correction. Its k-mesh is 2×2 shifted for structures and 3×3 for energies, which are extrapolated from a Gaussian smearing of 0.2 eV. Each energy had a search for lower electronic states. rev-vdW-DF2's also tested for a magnet, and the other methods have spin only where it found one. Free molecules and solids were relaxed in rev-vdW-DF2 too, in cells and meshes of their own, and each method has one cutoff for them and the slab. Atoms count as bonded within 1.22 times the sum of their covalent radii plus 0.1 Å, and hollows of different stacking aren't told apart. Wavenumbers are with the slab held still, so by the reduced mass the stretch of a bond to one of its atoms is too low, by up to about half where that atom is much the lighter.", "search": "The learned potential PET-MAD relaxed 40 starts, which were made by docking it at random sites. It then tried 16 changes to the lowest. Another learned potential relaxed 48 more starts. DFT relaxed 4 of the proposed structures.", "known_errors": ["Against 9 binding energies of H, O and small molecules on Ru, Rh and Ir, derived from measurements, the mean absolute error was 0.33 eV (29% of the mean size) in rev-vdW-DF2, 0.49 (43%) in r²SCAN+rVV10, 0.33 (29%) in optB88-vdW and 0.29 (25%) in RPBE. In rev-vdW-DF2, all of them were too strong. RPBE's error is mostly that of NH₃ and two alkanes, which it binds too weakly or not at all. In rev-vdW-DF2, 7 differences between them of over 0.2 eV (0.61 on average) were 25% off, and 100% had the right sign. So rev-vdW-DF2 missed our pass mark (0.2 eV and 25%, with differences under 50% off and 85% right in sign). Trends between faces are barely tested. No measured case had a halogen, a precursor or a large ligand, or was on Mo or a compound.", "No measured case had B, Si, P, a bare cluster or a C–C scission, and the error in an energy of formation grows with each atom.", "A random 75 early fragments were searched again, about three times as hard and from another seed. In rev-vdW-DF2 that found a state over 0.1 eV lower (3% of a mean formation energy) in 6 of them, by at most 0.8 eV. The larger ones among them had had about 50 to 65 starts on PET-MAD, where later ones have 112."], "formation_energy_eV": {"reaction": "2 SiH4(g) → Si2* + 4 H2(g)", "rev-vdW-DF2": -0.2, "r²SCAN+rVV10": -0.17, "optB88-vdW": 0.05, "RPBE": 0.25, "range": "0.45 eV, 269% of their mean size (0.25 eV without RPBE)", "signs": "differ"}, "formation_energy_per_atom_eV": {"rev-vdW-DF2": -0.1, "r²SCAN+rVV10": -0.09, "optB88-vdW": 0.03, "RPBE": 0.12}, "in_rev-vdW-DF2": {"bonded": "Si to 2 Al and 2 Ni (×2)", "bonds_to_the_slab_Å": {"Si1–Ni(s)": [2.34, 2.34], "Si1–Al(s)": [2.7, 2.7], "Si2–Ni(s)": [2.34, 2.34], "Si2–Al(s)": [2.7, 2.7]}, "own_bonds_Å": {"Si1–Si2": 2.47}, "bader_charge_e": -0.5, "bader_charges_e": {"Si1": -0.25, "Si2": -0.25}, "work_function_eV": {"clean": 4.89, "with_it": 5.04}, "d_band_centre_of_the_bonded_atoms_when_clean_eV": -1.53, "largest_move_of_a_slab_atom_Å": 0.2, "wavenumbers_cm-1": "126 135 156 238 261 293", "poses_and_their_eV_above_it_on_the_structures_mesh": [["Si to 2 Al and 2 Ni (×2)", 0.0], ["Si to 2 Al and 2 Ni; Si to 2 Al and 1 Ni", 0.12], ["Si to 1 Al and 2 Ni (×2)", 0.18]], "structure_Å": "Si1 0.00 0.00 1.69; Si2 1.43 2.02 1.69; Al(s) -1.83 1.05 0.00; Al(s) 1.60 -1.37 0.00; Ni(s) 0.71 1.01 -0.30; Ni(s) -0.95 -1.34 0.02; Al(s) 3.25 0.97 0.00; Al(s) -0.17 3.39 0.00; Ni(s) 2.37 3.36 0.02"}, "run_times": ["a search for a fragment's poses with the learned potential PET-MAD (66 atoms): 120 s on 16 vCPUs (Intel Xeon).", "relaxations with a learned potential, and not DFT (66 atoms): 5 s on one shared H100.", "rev-vdW-DF2 relaxation of a slab, 5 runs (64 to 66 atoms): 23 to 129 s each on 16 vCPUs (AMD EPYC, Intel Xeon).", "rev-vdW-DF2 single point on a slab, with a search for lower electronic states, 3 runs (64 to 66 atoms): 11 to 183 s each on 16 vCPUs (AMD EPYC, Intel Xeon).", "r²SCAN+rVV10 single point on a slab, with a search for lower electronic states, 2 runs (64 to 66 atoms): 71 to 74 s each on 16 vCPUs (AMD EPYC).", "optB88-vdW single point on a slab, with a search for lower electronic states, 2 runs (64 to 66 atoms): 18 to 24 s each on 16 vCPUs (AMD EPYC).", "RPBE single point on a slab, with a search for lower electronic states, 2 runs (64 to 66 atoms): 17 to 33 s each on 16 vCPUs (AMD EPYC, Intel Xeon).", "rev-vdW-DF2 force constants of an adsorbate by finite differences in the DFT code (66 atoms): 335 s on 16 vCPUs (Intel Xeon)."]}